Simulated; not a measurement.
{"formula": "Mg3Pd2Hg3", "space_group": "P-62m", "property": "relaxed structure and formation energy", "method": {"name": "r²SCAN", "program": "our DFT code", "known_error": "On alloys and other crystals with few anions or none in our tests, it missed measured formation enthalpies by 0.05 eV per atom and volumes by 1.5% on average. Its competing phases and elements may have used any of our builds. Put on one zero, their energies agreed within 0.13 meV per atom in nine of ten, but about one magnetic run in fifty ended in another state."}, "notes": ["A learned potential took the relaxation's first steps, and DFT finished it. No distortion of lower symmetry was looked for, except any that an order of spins or orbitals brings, so the crystal may be unstable against one.", "The values with spin–orbit coupling rest on a further run, with no atom moved. All the others leave it out. In our tests on six compounds, our DFT code and VASP differed by 0.01 eV per atom on average in the coupling's effect on the formation energy.", "The hull is built from a list of measured and predicted phases of these elements, in the same method. Most of those were relaxed by a learned potential and then loosely by DFT, which in a few left the potential's cell as it was.", "In our tests the cohesive energies of 22 transition metals missed by 0.4 eV per atom on average, and a compound carries its elements' errors in proportion.", "The states at the Fermi level are averaged over about 0.1 eV.", "Our list of phases has no other structure of this formula, so none was compared."], "values": {"formation_energy_eV_per_atom": -0.425, "energy_above_hull_meV_per_atom": 0, "cohesive_energy_eV_per_atom": 2.27, "band_gap_eV": 0.0, "states_at_fermi_level_per_eV_per_atom": 0.24, "unenhanced_sommerfeld_coefficient_mJ_per_K2_per_mol_of_atoms": 0.56, "density_g_per_cm3": 9.83, "volume_Å3_per_atom": 18.74, "magnetic_order": "none", "formation_energy_with_spin_orbit_eV_per_atom": -0.452, "band_gap_with_spin_orbit_eV": 0.0, "states_at_fermi_level_with_spin_orbit_per_eV_per_atom": 0.24, "dimensions_of_bonding": 3, "is_polar": false, "nearest_neighbours_Å": {"Mg–Pd": 2.73, "Pd–Hg": 2.87}, "neighbours": {"Mg": "4 Pd at 2.73 Å, 6 Hg (2 at 3.03 and 4 at 3.09 Å) and 2 Mg at 3.21 Å", "Pd": "6 Mg at 2.73 Å, 3 Hg at 2.87 Å and 2 Pd at 3.21 Å", "Hg": "2 Pd at 2.87 Å, 4 Hg (2 at 3.01 and 2 at 3.21 Å) and 6 Mg (2 at 3.03 and 4 at 3.09 Å)"}, "lowest_mixture_of_other_formulas": [{"formula": "Mg2PdHg", "space_group": "P4/mmm", "share_of_atoms": 0.5, "formation_energy_eV_per_atom": -0.491, "structure_is_from": "Alexandria"}, {"formula": "MgPd", "space_group": "Pm-3m", "share_of_atoms": 0.25, "formation_energy_eV_per_atom": -0.717, "structure_is_from": "the Materials Project"}, {"formula": "Hg", "share_of_atoms": 0.25}], "energy_above_that_mixture_meV_per_atom": 0}, "structure": {"cell": {"a": 7.341, "c": 3.212}, "sites": [["Mg", "3f", 0.4142, 0, 0], ["Pd", "2d", "1/3", "2/3", 0.5], ["Hg", "3g", 0.7636, 0, 0.5]], "relaxed_in": "r²SCAN", "before_relaxation": {"source": "a calculated one from the Alexandria database", "space_group": "P-62m", "cell": {"a": 7.367, "c": 3.294}, "sites": [["Mg", "3f", 0.4156, 0, 0], ["Pd", "2d", "1/3", "2/3", 0.5], ["Hg", "3g", 0.7643, 0, 0.5]]}}, "notes_on_the_results": {"notes": ["The formation energy is relative to hcp Mg, fcc Pd (ferromagnetic in r²SCAN, unlike the real metal; the moments lower that metal by about 10 meV per Pd atom) and solid Hg.", "The relaxed crystal is itself among the listed phases, one from Alexandria.", "No lower state came from starting with parallel spins."]}, "run_times": {"relaxation_and_ground_state": ["The learned potential PET-MAD, first guess at the structure, which DFT may not use (8 atoms): 15 s on 4 vCPUs (Intel Xeon).", "Our DFT code, r²SCAN single point, 5 runs (8 atoms): from 15 s (275 k-points, light settings) to 27 s (735 k-points) on 4 vCPUs (Intel Xeon), summing to 1.8 min.", "Our DFT code, r²SCAN relaxation (8 atoms, 300 k-points, 5 steps): 30 s on 4 vCPUs (Intel Xeon).", "Our DFT code, r²SCAN single point with band energies (8 atoms, 324 k-points, bands at 144 k-points): 52 s on 4 vCPUs (Intel Xeon).", "Our DFT code, r²SCAN single point with density of states (8 atoms, 144 k-points, 1,152-point k-mesh for the density of states): 26 s on 4 vCPUs (Intel Xeon).", "Our DFT code, r²SCAN+SOC single point with density of states (8 atoms, 144 k-points, 1,152-point k-mesh for the density of states): 17 s on 16 vCPUs (Intel Xeon).", "Together these used 20 vCPU-minutes."]}}